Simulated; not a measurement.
{"fragment": "Cl", "formula": "Cl", "covered_by": "CH2CHCH2*, 7 in the cell, or 6.3 a nm²", "face": "CoSi₂(111)", "about": "Part of a network of reactions for the thermal atomic layer deposition of CoSi2 on itself. The slab was cut from the crystal at rev-vdW-DF2's lattice (a = 5.349 Å), and is 10.7 Å thick, with its lowest 50% of atoms held and Si outermost. In rev-vdW-DF2 it had the lowest surface energy of 18 endings of 9 low-index faces that aren't polar, each in its smallest cell, at chemical potentials midway between those of the film's equilibria with its two neighbouring solids. In rev-vdW-DF2's tests of this slab with Cl, CO and an adatom, a finer k-mesh than the energies' moved an energy of adsorption by up to 0.02 eV (1.6%), a wider cell (where the site was the same) by 0.01 eV (1.2%), and more held layers by 0.09 eV (7.5%), where the percentages are of those energies' mean size.", "method": "Plane-wave PAW DFT in our DFT code. rev-vdW-DF2 made the structures and vibrations, from starts that learned potentials proposed, and r²SCAN+rVV10, optB88-vdW and RPBE are single points on those structures. optB88-vdW is close kin to rev-vdW-DF2, so their agreement shows little. RPBE has no dispersion, so it binds large fragments too weakly, to the slab and to each other. A star marks what is adsorbed. Energies are electronic, with no zero-point energy unless they say so. PET-MAD ran with D3 dispersion. The slab is Co36Si72, with its lowest 54 atoms held, in a cell of 1.12 nm² by 30 Å, with a dipole correction. Its k-mesh is 2×2 shifted for structures and 3×3 shifted for energies, which are extrapolated from a Gaussian smearing of 0.2 eV. Each energy had a search for lower electronic states. rev-vdW-DF2's also tested for a magnet, and the other methods have spin only where it found one. In a bond or a structure the slab's atoms are marked (s) and the layer's (l), and z is from the slab's highest atom under the layer alone. Atoms count as bonded within 1.22 times the sum of their covalent radii plus 0.1 Å, and hollows of different stacking aren't told apart. Wavenumbers are with the slab held still, so by the reduced mass the stretch of a bond to one of its atoms is too low, by up to about half where that atom is much the lighter. The layer is held still too, so the stretch of a heavy atom's bond to one of its light atoms can be several times too low. The layer's copies are spectators, and whatever the equation names is added to them. Every structure has that same count, which stay whole on the slab but are arranged anew, and its energy is taken against the layer alone, as its own search arranged it, which needn't be the lowest way. What is added can squeeze the spectators into the rest of a small cell, which can cost more than on a wide face at this coverage. Only a metal atom that is added, bare or in a complex, may bond to spectators, and not if one of its ligands is their like. Any other bond to one counts as another species, and so as another step. Whether such a layer would form, or last at a process's temperature, isn't tested here.", "the_layer_alone_in_rev-vdW-DF2": {"copies_by_their_bonds": {"C to 1 Si": 5, "C to 1 Co; C to 1 Si (×2)": 2}, "it_rebuilds_the_face": "It moves atoms of the slab by up to about 0.9 Å."}, "known_errors": ["Against 9 binding energies of H, O and small molecules on Ru, Rh and Ir, derived from measurements, the mean absolute error was 0.33 eV (29% of the mean size) in rev-vdW-DF2, 0.49 (43%) in r²SCAN+rVV10, 0.33 (29%) in optB88-vdW and 0.29 (25%) in RPBE. In rev-vdW-DF2, all of them were too strong. RPBE's error is mostly that of NH₃ and two alkanes, which it binds too weakly or not at all. In rev-vdW-DF2, 7 differences between them of over 0.2 eV (0.61 on average) were 25% off, and 100% had the right sign. So rev-vdW-DF2 missed our pass mark (0.2 eV and 25%, with differences under 50% off and 85% right in sign). Trends between faces are barely tested. No measured case had a halogen, a precursor or a large ligand, or was on Mo or a compound.", "That check is of clean faces. Among spectators only two values were checked, water's binding among O on Ru and CO's barrier to burning among O on Rh (with 0.44 of a layer, against the measured 0.5), and the mean absolute error was 0.18 eV (20% of the mean size) in rev-vdW-DF2, 0.33 (37%) in r²SCAN+rVV10, 0.18 (21%) in optB88-vdW and 0.27 (30%) in RPBE. These are too few for a pass.", "A lower arrangement may exist. A fragment that is no step's reactant has seldom had such a start.", "Of 161 random states and tops on covered faces, a search twice as long from another seed found one lower by over 0.1 eV for 29 (18%), by 1.12 eV at most, and only a higher one for 25. It found one for 1 of the 2 that had none.", "In 14 random cases with no spin in the narrower cells, VASP's r²SCAN+rVV10 gave the saddles' heights over their two ends within 0.008 eV of this program's on average (1.0% of their mean size), and 0.04 eV at worst."], "search": "The learned potential PET-MAD relaxed 121 starts, and then 96 changes to the lowest. Some were set aside, as a spectator broke up (23 starts); it bonded to a spectator (21 starts); two spectators came within bonding distance (15 starts); a spectator rose out of contact with the slab (2 starts); one of the slab's atoms left its site (1 start). Another learned potential relaxed the lowest again. DFT relaxed 5 of the proposed structures.", "reaction": "Cl(g) → Cl*", "its_energy_eV": {"covered": {"rev-vdW-DF2": -3.2, "r²SCAN+rVV10": -3.16, "optB88-vdW": -3.34, "RPBE": -2.86, "range": "0.48 eV, 15% of their mean size (0.18 eV without RPBE)", "signs": "agree"}, "clean": {"rev-vdW-DF2": -3.22, "r²SCAN+rVV10": -3.37, "optB88-vdW": -3.16, "RPBE": -2.75}}, "rise_from_the_clean_face_eV": {"rev-vdW-DF2": 0.03, "r²SCAN+rVV10": 0.21, "optB88-vdW": -0.18, "RPBE": -0.12, "range": "0.39 eV, 289% of their mean size (0.39 eV without RPBE)", "signs": "differ"}, "in_rev-vdW-DF2": {"bonded": "Cl to 1 Si", "bonded_on_the_clean_face": "Cl to 1 Co and 1 Si", "bonds_to_the_slab_Å": {"Cl1–Si(s)": [2.14]}, "bader_charge_e": -0.74, "work_function_eV": {"the_layer_alone": 4.17, "with_it": 4.44}, "to_the_nearest_spectators_Å": ["Cl1–H(l) 2.45", "Cl1–H(l) 2.47", "Cl1–H(l) 2.63"], "structure_Å": "Cl1 0.00 0.00 1.98; Si(s) -0.04 -0.06 -0.16; H(l) -1.10 -2.19 1.90; H(l) -1.09 1.92 3.10; H(l) -2.58 -0.49 2.02"}, "notes_on_the_results": {"doubts": ["Cl*, with the layer, moves an atom of the slab by about 0.95 Å, so it doesn't simply lie on the face as that was cut."]}, "run_times": ["a search for a fragment's layers with the learned potential PET-MAD (196 atoms): 9,457 s on 16 vCPUs (AMD EPYC).", "anneals by molecular dynamics, and relaxations with a learned potential, and not DFT (164 atoms): 122 s on one shared H100.", "relaxations with a learned potential, and not DFT, 2 runs (164 to 165 atoms): 2 to 3 s each on one shared H100.", "rev-vdW-DF2 relaxation of a slab in our DFT code, 10 runs (164 to 165 atoms): 166 to 396 s each on 16 vCPUs (AMD EPYC, Intel Xeon).", "rev-vdW-DF2 single point on a slab in our DFT code, with a search for lower electronic states, 3 runs (164 to 165 atoms): 62 to 554 s each on 16 vCPUs (AMD EPYC).", "a search for a fragment's poses with the learned potential PET-MAD (109 atoms): 85 s on 16 vCPUs (AMD EPYC).", "a search for a fragment's poses among spectators with the learned potential PET-MAD (165 atoms): 3,490 s on 16 vCPUs (AMD EPYC).", "r²SCAN+rVV10 single point on a slab in our DFT code, with a search for lower electronic states, 2 runs (164 to 165 atoms): 289 to 634 s each on 16 vCPUs (AMD EPYC, Intel Xeon).", "optB88-vdW single point on a slab in our DFT code, with a search for lower electronic states, 2 runs (164 to 165 atoms): 80 to 96 s each on 16 vCPUs (AMD EPYC).", "RPBE single point on a slab in our DFT code, with a search for lower electronic states, 2 runs (164 to 165 atoms): 46 to 72 s each on 16 vCPUs (AMD EPYC).", "rev-vdW-DF2 force constants of an adsorbate by finite differences in our DFT code (165 atoms): 240 s on 16 vCPUs (AMD EPYC)."]}